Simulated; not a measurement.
{"formula": "KSbF6", "space_group": "P4_2/mcm", "property": "band gap", "method": {"name": "HSE06, without phonons or spin–orbit coupling, but for the values that name the coupling", "program": "dft"}, "notes": ["The change that spin–orbit coupling makes to the gap is from HSE06 made self-consistent with it."], "structure": {"cell": {"a": 5.231, "c": 9.71}, "sites": [["K", "2b", 0, 0, 0.25], ["Sb", "2c", 0.5, 0.5, 0], ["F", "4i", 0.243, 0.243, 0], ["F", "8o", 0.3181, 0.3181, 0.3632]], "relaxed_in": "r²SCAN", "starting_structure": "a calculated one from the Materials Project"}, "values": {"band_gap_eV": 7.72, "gap_type": "direct", "valence_top_at": "Γ", "conduction_bottom_at": "Γ", "least_direct_gap_eV": 7.72, "band_gap_with_spin_orbit_eV": 7.72, "least_direct_gap_with_spin_orbit_eV": 7.72}, "ground_state": {"method": "r²SCAN", "program": "dft", "energy_above_hull_meV_per_atom": 0, "band_gap_eV": 6.24, "band_gap_with_spin_orbit_eV": 6.25, "magnetic_order": "none"}, "notes_on_the_results": {"on_the_method": {"known_error": "In our tests on 19 halides to which it gave over 6 eV, HSE06 was 2 eV narrower than the measured gap on average."}}, "run_times": {"this_property": ["HSE06 single point with band energies (16 atoms, 18 k-points, bands at 5 k-points): 15 s on 16 vCPUs (AMD EPYC).", "HSE06 single point (16 atoms, 18 k-points): 9 s on 16 vCPUs (AMD EPYC).", "HSE06+SOC single point (16 atoms, 18 k-points): 42 s on 16 vCPUs (AMD EPYC).", "Together these used 18 vCPU-minutes."]}}